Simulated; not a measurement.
{"formula": "Ca2Mo2Si2C", "space_group": "C2/m", "property": "orbital make-up of the electronic states", "method": {"name": "r²SCAN, with Löwdin's projections of the states", "program": "our DFT code", "known_error": "In our tests on 61 crystals, our DFT code and VASP agreed within 0.05 eV on a centre and 1 point on a share nine times in ten, but another choice of orbitals often changes a share by 10 to 60% of itself, and typically moves a centre by 0.1 eV, or by 0.3 for an early metal's d and 0.7 for a metal's p."}, "notes": ["Our DFT code projects the states on free atoms' orbitals, made orthogonal by Löwdin's method, and our own script averages over energy, so counts and shares are approximate.", "A shell's centre is the mean energy of the middle 80% of its filled states, over all its element's atoms, and its marks are the means around their 10% and 90% points. Its count includes its share of the bonds, so a formally empty shell has one too.", "Energies are from the Fermi level, and states are counted down to −17 eV. A shell may have gaps between its marks, so its centre is a mean and needn't be a level. Weight in a distant band can pull a mark far out, and the centre too.", "Densities of states are of both spins, and are converged to about 5%, except beside narrow peaks and in dips. Those at the Fermi level are averaged over about 0.1 eV, so beside a steep edge they take in its tail.", "The rest of the states lies in shells that aren't named, such as most elements' outer s, or in no orbital, as between the atoms. Most metals' empty p shells aren't projected on, so their neighbours' counts and shares take in part of that weight.", "The empty d shell of Ca is projected on for the shares, and not for the counts.", "The d shell of Ca is wide enough to take in part of the neighbours' states, so its weight at the Fermi level can be too high."], "values": {"filled_shells": {"Mo 4d": {"electrons_per_atom": 5.3, "centre_eV": -2.44, "lower_mark_eV": -5.3, "upper_mark_eV": -0.6}, "Si 3p": {"electrons_per_atom": 3.3, "centre_eV": -2.58, "lower_mark_eV": -4.9, "upper_mark_eV": -0.8}, "C 2p": {"electrons_per_atom": 3.4, "centre_eV": -2.89, "lower_mark_eV": -4.1, "upper_mark_eV": -0.9}}, "states_at_the_fermi_level_per_eV_per_atom": 0.43, "mean_states_per_eV_per_atom_in_ranges_from_the_fermi_level": {"−1.5 to 0 eV": 0.63, "−0.3 to 0 eV": 0.42, "0 to 0.3 eV": 0.52, "0 to 1.5 eV": 0.41}, "shares_at_the_fermi_level_percent": {"Mo 4d": 53, "Ca 3d": 19, "Si 3p": 13, "C 2p": 5, "the rest": 11}, "states_at_the_fermi_level_per_eV_per_atom_of_its_element": {"Ca 3d": 0.28, "Mo 4d": 0.8, "Si 3p": 0.19, "C 2p": 0.14}}, "structure": {"cell": {"a": 11.096, "b": 3.937, "c": 7.299, "beta": 126.83}, "sites": [["Ca", "4i", 0.4268, 0, 0.7022], ["Mo", "4i", 0.2056, 0, 0.0787], ["Si", "4i", 0.135, 0, 0.6733], ["C", "2a", 0, 0, 0]], "relaxed_in": "r²SCAN", "starting_structure": "a calculated one from the Alexandria database"}, "ground_state": {"method": "r²SCAN", "program": "our DFT code", "energy_above_hull_meV_per_atom": 79, "magnetic_order": "none"}, "notes_on_the_results": {"notes": ["Within 1.5 eV of the Fermi level the density of states, per eV and atom and averaged over about 0.1 eV, is highest (0.99) at −1.40 eV. It stays above half of that from −2.28 to −0.33 eV, which reaches beyond those 1.5 eV. Within 1.5 eV of the Fermi level it is lowest (0.17) at +0.75 eV."]}, "run_times": {"this_property": ["Our DFT code, r²SCAN single point with density of states, 2 runs (7 atoms, 10×10×10 k-mesh, 19×19×19 k-mesh for the density of states): 64 to 73 s each on 16 vCPUs (Intel Xeon).", "Of these, the runs added for the analysis of the shells (methods run: r²SCAN) used 19 vCPU-minutes.", "Of these, the runs added for the analysis of the Fermi level (methods run: r²SCAN) used 17 vCPU-minutes.", "A calculation may also rest on runs that weren't added for it."]}}